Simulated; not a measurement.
{"formula": "SrIn2P2", "space_group": "R-3m", "property": "Seebeck coefficient against doping and temperature", "of": {"carriers": "electrons"}, "method": {"name": "Boltzmann equation at a constant relaxation time, on HSE06's bands with spin–orbit coupling, as our own script fitted them to its levels and r²SCAN's", "program": "The DFT code and BoltzTraP2 26.3.1", "known_error": "In our tests on 16 doped crystals with gaps under 1 eV in r²SCAN, it missed 66 measured coefficients by 20 μV/K in the median, and nine in ten by under 70. Our checks add no k-points between the lines that a note describes, so a value can occasionally be off by several times what they show, above all where many bands cross near an edge, as in a supercell."}, "notes": ["Each mass is that of one parabolic band with as many electrons and the same conductivity or Seebeck coefficient.", "The values without an axis are for grains of all orientations side by side.", "While one sign of carrier conducts, the coefficient depends on how the relaxation time changes with energy, and not on its length. The second set of values has scattering in proportion to the density of states, which in doped crystals missed measurements by more, nearly always falling short, and sometimes had the wrong sign.", "Doping only moves the Fermi level in the static crystal's bands, which is crude at 10²¹ per cm³. Phonon drag and polarons are left out, and whether the crystal can be so doped or so heated isn't calculated."], "caution": "The crystal's structure or ground state is in some doubt; see the notes after the results.", "values": {"net_doping_per_cm3": [1e+18, 1e+19, 1e+20, 1e+21], "seebeck_coefficient_microvolt_per_K": {"300 K": [-214, -74, -106, -61], "600 K": [-333, -182, -180, -106], "900 K": [-503, -334, -246, -138]}, "seebeck_coefficient_with_scattering_by_density_of_states_microvolt_per_K": {"300 K": [-164, -36, 75, -42], "600 K": [-251, -84, 29, -13], "900 K": [-340, -156, -18, 13]}, "seebeck_coefficient_by_axis_microvolt_per_K": {"a": {"300 K": [-217, -76, -122, -63], "600 K": [-343, -196, -201, -109], "900 K": [-530, -360, -266, -141]}, "c": {"300 K": [-210, -70, -68, -51], "600 K": [-316, -156, -121, -93], "900 K": [-444, -273, -184, -124]}}, "conductivity_over_relaxation_time_1e18_per_ohm_m_s": {"300 K": [0.24, 2.0, 11, 73], "600 K": [0.2, 1.7, 10, 72], "900 K": [0.13, 1.2, 9.1, 69]}, "conductivity_over_relaxation_time_by_axis_1e18_per_ohm_m_s": {"a": {"300 K": [0.22, 1.9, 12, 93], "600 K": [0.19, 1.7, 11, 91], "900 K": [0.14, 1.3, 10, 87]}, "c": {"300 K": [0.28, 2.2, 10, 32], "600 K": [0.22, 1.8, 8.0, 34], "900 K": [0.13, 1.1, 6.5, 33]}}, "undoped_seebeck_coefficient_microvolt_per_K": {"600 K": -181, "900 K": -76}, "undoped_seebeck_coefficient_with_scattering_by_density_of_states_microvolt_per_K": {"600 K": -631, "900 K": -345}, "undoped_seebeck_coefficient_by_axis_microvolt_per_K": {"a": {"600 K": -576, "900 K": -427}, "c": {"600 K": 181, "900 K": 261}}, "undoped_conductivity_over_relaxation_time_1e18_per_ohm_m_s": {"600 K": 0.00022, "900 K": 0.009}, "undoped_conductivity_over_relaxation_time_by_axis_1e18_per_ohm_m_s": {"a": {"600 K": 0.00016, "900 K": 0.0066}, "c": {"600 K": 0.00034, "900 K": 0.014}}, "undoped_carriers_of_each_sign_per_cm3": {"600 K": 670000000000000.0, "900 K": 3.7e+16}, "fermi_level_above_the_conduction_band_bottom_eV": {"300 K": [0.01, 0.14, 0.34, 0.49], "600 K": [-0.05, 0.1, 0.29, 0.48], "900 K": [-0.18, 0.01, 0.21, 0.46]}, "conductivity_mass_in_electron_masses": {"300 K": [0.12, 0.14, 0.25, 0.39], "600 K": [0.14, 0.16, 0.28, 0.39], "900 K": [0.21, 0.23, 0.31, 0.41]}, "seebeck_mass_in_electron_masses": {"300 K": [0.11, 0.12, 0.83, 2.1], "600 K": [0.14, 0.19, 0.87, 1.9], "900 K": [0.36, 0.45, 1.0, 1.8]}, "highest_power_factor_over_relaxation_time_1e10_W_per_m_K2_s": {"300 K": 32, "600 K": 83, "900 K": 130}, "doping_at_that_power_factor_per_cm3": {"300 K": 5e+20, "600 K": 8e+20, "900 K": 1e+21}, "seebeck_coefficient_at_that_power_factor_microvolt_per_K": {"300 K": -90, "600 K": -121, "900 K": -140}, "with_a_coefficient_of_at_least_100_microvolt_per_K": {"highest_power_factor_over_relaxation_time_1e10_W_per_m_K2_s": {"300 K": 31}, "doping_at_that_power_factor_per_cm3": {"300 K": 4e+20}, "seebeck_coefficient_at_that_power_factor_microvolt_per_K": {"300 K": -101}}, "gap_of_these_bands_eV": 0.95}, "structure": {"cell": {"a": 4.111, "c": 26.749}, "sites": [["Sr", "3a", 0, 0, 0], ["In", "6c", 0, 0, 0.4481], ["P", "6c", 0, 0, 0.2609]], "relaxed_in": "r²SCAN+rVV10", "starting_structure": "a calculated one from the Alexandria database"}, "ground_state": {"method": "r²SCAN+rVV10", "program": "dft", "energy_above_hull_meV_per_atom": 0, "magnetic_order": "none"}, "notes_on_the_results": {"notes": ["The bands are r²SCAN's, corrected by a fit to HSE06's own levels at 58 k-points. Near the edges the fit misses a point that is left out of it by about 2 meV, on average.", "The bands have a gap of 0.95 eV, against a gap of 0.72 eV in r²SCAN with spin–orbit coupling.", "Within 0.3 eV of their bottom, the conduction bands have minima at the zone-boundary point k = (0, 0, 1.5) (one valley). Here k is in the reciprocal axes of the conventional cell. Valleys with a barrier of under 15 meV between them count as one. Where two bands cross, the interpolation can make the crossing look like a valley.", "The sums count the calculated bands' states within 1.2 eV of the band edges, with BoltzTraP2's limit on the Fermi function's argument (fd._FD_XMAX) set to 60. For the second set, our script finds the mean squared velocity at each energy in bins of 0.005 meV, on up to eight randomly shifted k-meshes.", "BoltzTraP2 interpolated the bands from 736 k-points that symmetry leaves distinct, and misses further points near the edges by about 1 meV. The crystal's lattice planes lie up to 8.9 Å apart, so each k-point near a band edge was put on a line of 16 across the zone, at right angles to those planes. As a check, the sums were repeated with lines of half as many, and with a Fourier series that is smoother from one line to the next, each time with other random shifts. That changes the given tables of Seebeck coefficients and conductivities by 3% or less, with a coefficient's size taken as at least 86 μV/K and at most 500.", "The undoped values hang on the gap, and the coefficient above all on the assumption that electrons and holes have the same relaxation time. At 600 and 900 K they hold only for a perfect crystal, since a real one's defects can outnumber so few carriers. At 300 K so few carriers cross the gap that they aren't given.", "The highest power factor is sought among the dopings of 10¹⁷ to 10²¹ per cm³ that give the coefficient the carriers' own sign, and leave the Fermi level within 0.5 eV of the gap. At 300 K its coefficient is under 100 μV/K in size, so the carriers' own conduction of heat would leave a poor thermoelectric.", "The remaining notes are on the crystal's structure and ground state.", "At its size, the gap in r²SCAN+rVV10 is typically 20 to 40% too narrow, by our tests, and can be under half the real one."]}, "run_times": {"this_property": ["r²SCAN single point, 2 runs (5 atoms): 5 s (100 k-points) and 7 s (392 k-points) on 4 vCPUs (AMD EPYC).", "r²SCAN single point with band energies, 2 runs (5 atoms, 242 k-points): 6 s (bands at 3 k-points) and 11 s (bands at 104 k-points) on 4 vCPUs (AMD EPYC).", "r²SCAN+SOC single point with band energies, 3 runs (5 atoms, 196 k-points): from 7 s (bands at 48 k-points) to 16 s (bands at 91 k-points) on 16 vCPUs (Intel Xeon), summing to 35 s.", "r²SCAN+SOC single point with band energies, 3 runs (5 atoms, 196 k-points): from 11 s (bands at 4 k-points) to 12 s (bands at 10 k-points) on 4 vCPUs (Intel Xeon), summing to 35 s.", "Gaussian-process model of a hybrid's correction to the bands, 3 runs: 1 s each on 4 vCPUs (AMD EPYC), summing to 3 s.", "HSE06+SOC single point with band energies, 2 runs (5 atoms, 50 k-points, light settings): 71 s (bands at 20 k-points) and 2.0 min (bands at 28 k-points) on 16 vCPUs (Intel Xeon).", "r²SCAN+SOC single point with band energies, 3 runs (5 atoms, 196 k-points, bands at 200 k-points): 67 to 71 s each on 16 vCPUs (Intel Xeon), summing to 3.5 min.", "BoltzTraP2, band interpolation and Boltzmann transport, 3 runs (5 atoms, 5 bands): from 35 s to 64 s (both of those: 736 irreducible k-points) on 4 vCPUs (AMD EPYC), summing to 2.2 min.", "BoltzTraP2, band interpolation and search for valleys (5 atoms, 5 bands, 142 irreducible k-points): 14 s on 4 vCPUs (AMD EPYC).", "Together these used 2.2 vCPU-hours."]}}